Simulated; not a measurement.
{"series": "dissociative adsorption, as the crystal changes (reaction: Zn(C₂H₅)₂(g) → ZnC₂H₅* + C₂H₅*; face: (110); cover of the other sites: none; site: two bonded surface atoms)", "what_changes": "the crystal", "about": "These values are gathered from the members' own records, and the series may have further members that aren't given here. A pair of members is compared in the methods that have both. The methods disagree on it if two put it in opposite orders, each by more than any stated margin, and it's otherwise too close to tell if one is within that margin. Signs are counted likewise. A percentage is null where the mean size is within the margin. Agreement between methods doesn't show that they're right.", "quantities": [{"quantity": "the barrier from the lowest earlier minimum on the surface to the saddle, in eV", "methods_and_checks": ["Plane-wave PAW DFT on slabs in the DFT code, with no zero-point terms. A learned potential proposed the structures, r²SCAN+rVV10 converged them, and any other method is a single point on those. This sort of step missed our check against measurements. Against 3 measured activation energies of hydrides' and HCl's sticking on Si(001) and Ge(001), with zero-point terms added and the lowest of our mechanisms for each, r²SCAN+rVV10 was off by 0.33 eV on average (98% of their mean size), and too low in each. On the same structures the error was 0.26 eV (77%) in HSE06-D3(BJ), 0.21 eV (62%) in rev-vdW-DF2, 0.19 eV (57%) in RPBE. An apparent activation energy of sticking is only a rough measure of the saddle's energy from the gas. RPBE has no dispersion term, so can put a state that dispersion binds, as it does a large adsorbed molecule, far too high. The methods' agreement is therefore also counted without it."], "members": [{"member": "AlSb, at two bonded surface atoms (bare Al and bare Sb)", "note": "A path with no barrier was found."}, {"member": "GaAs, at two bonded surface atoms (bare Ga and bare As)", "note": "A path with no barrier was found."}, {"member": "GaSb, at two bonded surface atoms (bare Ga and bare Sb)", "r²SCAN+rVV10": 0.09, "HSE06-D3(BJ)": 0.09, "rev-vdW-DF2": 0.22, "RPBE": 0.23, "ωB97M-V": 0.13}, {"member": "InAs, at two bonded surface atoms (bare In and bare As)", "r²SCAN+rVV10": 0.36, "HSE06-D3(BJ)": 0.35, "rev-vdW-DF2": 0.4, "RPBE": 0.27, "ωB97M-V": 0.39}, {"member": "InSb, at two bonded surface atoms (bare In and bare Sb)", "r²SCAN+rVV10": 0.48, "HSE06-D3(BJ)": 0.52, "rev-vdW-DF2": 0.53, "RPBE": 0.35, "ωB97M-V": 0.56}], "agreement": {"margin": 0.03, "all methods but RPBE": {"on_each_member's_sign": {"agree": 3, "disagree": 0}, "on_each_pair's_order": {"agree": 3, "disagree": 0}}, "all methods": {"on_each_member's_sign": {"agree": 3, "disagree": 0}, "on_each_pair's_order": {"agree": 3, "disagree": 0}}, "HSE06-D3(BJ) against r²SCAN+rVV10": {"on_each_member's_sign": {"agree": 3, "disagree": 0}, "on_each_pair's_order": {"agree": 3, "disagree": 0}, "mean_difference": 0.01, "mean_absolute_difference_as_percent_of_the_mean_size": 5.4, "mean_absolute_difference_in_changes_between_members_as_percent_of_their_mean_size": 12.8}, "rev-vdW-DF2 against r²SCAN+rVV10": {"on_each_member's_sign": {"agree": 3, "disagree": 0}, "on_each_pair's_order": {"agree": 3, "disagree": 0}, "mean_difference": 0.0733, "mean_absolute_difference_as_percent_of_the_mean_size": 23.7, "mean_absolute_difference_in_changes_between_members_as_percent_of_their_mean_size": 23.1}, "ωB97M-V against r²SCAN+rVV10": {"on_each_member's_sign": {"agree": 3, "disagree": 0}, "on_each_pair's_order": {"agree": 3, "disagree": 0}, "mean_difference": 0.05, "mean_absolute_difference_as_percent_of_the_mean_size": 16.1, "mean_absolute_difference_in_changes_between_members_as_percent_of_their_mean_size": 12.8}, "RPBE against r²SCAN+rVV10": {"on_each_member's_sign": {"agree": 3, "disagree": 0}, "on_each_pair's_order": {"agree": 3, "disagree": 0}, "mean_difference": -0.0267, "mean_absolute_difference_as_percent_of_the_mean_size": 38.7, "mean_absolute_difference_in_changes_between_members_as_percent_of_their_mean_size": 69.2}}}, {"quantity": "the largest rise on the whole way from the reactants to the products, any desorption included, in eV", "methods_and_checks": ["Plane-wave PAW DFT on slabs in the DFT code, with no zero-point terms. A learned potential proposed the structures, r²SCAN+rVV10 converged them, and any other method is a single point on those. This sort of step missed our check against measurements. Against 3 measured activation energies of hydrides' and HCl's sticking on Si(001) and Ge(001), with zero-point terms added and the lowest of our mechanisms for each, r²SCAN+rVV10 was off by 0.33 eV on average (98% of their mean size), and too low in each. On the same structures the error was 0.26 eV (77%) in HSE06-D3(BJ), 0.21 eV (62%) in rev-vdW-DF2, 0.19 eV (57%) in RPBE. An apparent activation energy of sticking is only a rough measure of the saddle's energy from the gas. RPBE has no dispersion term, so can put a state that dispersion binds, as it does a large adsorbed molecule, far too high. The methods' agreement is therefore also counted without it."], "members": [{"member": "AlSb, at two bonded surface atoms (bare Al and bare Sb)", "note": "A path with no barrier was found. The rise from the adsorbed complex is unknown."}, {"member": "GaAs, at two bonded surface atoms (bare Ga and bare As)", "note": "A path with no barrier was found. The rise from the adsorbed complex is unknown."}, {"member": "GaSb, at two bonded surface atoms (bare Ga and bare Sb)", "r²SCAN+rVV10": 0.09, "HSE06-D3(BJ)": 0.09, "rev-vdW-DF2": 0.22, "RPBE": 0.55, "ωB97M-V": 0.13}, {"member": "InAs, at two bonded surface atoms (bare In and bare As)", "r²SCAN+rVV10": 0.36, "HSE06-D3(BJ)": 0.35, "rev-vdW-DF2": 0.4, "RPBE": 0.69, "ωB97M-V": 0.39}, {"member": "InSb, at two bonded surface atoms (bare In and bare Sb)", "r²SCAN+rVV10": 0.48, "HSE06-D3(BJ)": 0.52, "rev-vdW-DF2": 0.53, "RPBE": 0.67, "ωB97M-V": 0.56}], "agreement": {"margin": 0.03, "all methods but RPBE": {"on_each_member's_sign": {"agree": 3, "disagree": 0}, "on_each_pair's_order": {"agree": 3, "disagree": 0}}, "all methods": {"on_each_member's_sign": {"agree": 3, "disagree": 0}, "on_each_pair's_order": {"agree": 2, "disagree": 0, "too_close_to_tell": 1}}, "HSE06-D3(BJ) against r²SCAN+rVV10": {"on_each_member's_sign": {"agree": 3, "disagree": 0}, "on_each_pair's_order": {"agree": 3, "disagree": 0}, "mean_difference": 0.01, "mean_absolute_difference_as_percent_of_the_mean_size": 5.4, "mean_absolute_difference_in_changes_between_members_as_percent_of_their_mean_size": 12.8}, "rev-vdW-DF2 against r²SCAN+rVV10": {"on_each_member's_sign": {"agree": 3, "disagree": 0}, "on_each_pair's_order": {"agree": 3, "disagree": 0}, "mean_difference": 0.0733, "mean_absolute_difference_as_percent_of_the_mean_size": 23.7, "mean_absolute_difference_in_changes_between_members_as_percent_of_their_mean_size": 23.1}, "ωB97M-V against r²SCAN+rVV10": {"on_each_member's_sign": {"agree": 3, "disagree": 0}, "on_each_pair's_order": {"agree": 3, "disagree": 0}, "mean_difference": 0.05, "mean_absolute_difference_as_percent_of_the_mean_size": 16.1, "mean_absolute_difference_in_changes_between_members_as_percent_of_their_mean_size": 12.8}, "RPBE against r²SCAN+rVV10": {"on_each_member's_sign": {"agree": 3, "disagree": 0}, "on_each_pair's_order": {"agree": 2, "disagree": 0, "too_close_to_tell": 1}, "mean_difference": 0.327, "mean_absolute_difference_as_percent_of_the_mean_size": 105.4, "mean_absolute_difference_in_changes_between_members_as_percent_of_their_mean_size": 69.2}}}, {"quantity": "the saddle's energy from the gas, in eV", "methods_and_checks": ["Plane-wave PAW DFT on slabs in the DFT code, with no zero-point terms. A learned potential proposed the structures, r²SCAN+rVV10 converged them, and any other method is a single point on those. This sort of step missed our check against measurements. Against 3 measured activation energies of hydrides' and HCl's sticking on Si(001) and Ge(001), with zero-point terms added and the lowest of our mechanisms for each, r²SCAN+rVV10 was off by 0.33 eV on average (98% of their mean size), and too low in each. On the same structures the error was 0.26 eV (77%) in HSE06-D3(BJ), 0.21 eV (62%) in rev-vdW-DF2, 0.19 eV (57%) in RPBE. An apparent activation energy of sticking is only a rough measure of the saddle's energy from the gas. RPBE has no dispersion term, so can put a state that dispersion binds, as it does a large adsorbed molecule, far too high. The methods' agreement is therefore also counted without it."], "members": [{"member": "AlSb, at two bonded surface atoms (bare Al and bare Sb)", "note": "A path with no barrier was found."}, {"member": "GaAs, at two bonded surface atoms (bare Ga and bare As)", "note": "A path with no barrier was found."}, {"member": "GaSb, at two bonded surface atoms (bare Ga and bare Sb)", "r²SCAN+rVV10": -0.79, "HSE06-D3(BJ)": -0.94, "rev-vdW-DF2": -0.42, "RPBE": 0.55, "ωB97M-V": -0.75}, {"member": "InAs, at two bonded surface atoms (bare In and bare As)", "r²SCAN+rVV10": -0.65, "HSE06-D3(BJ)": -0.77, "rev-vdW-DF2": -0.28, "RPBE": 0.69, "ωB97M-V": -0.63}, {"member": "InSb, at two bonded surface atoms (bare In and bare Sb)", "r²SCAN+rVV10": -0.44, "HSE06-D3(BJ)": -0.57, "rev-vdW-DF2": -0.15, "RPBE": 0.67, "ωB97M-V": -0.42}], "agreement": {"margin": 0.03, "all methods but RPBE": {"on_each_member's_sign": {"agree": 3, "disagree": 0}, "on_each_pair's_order": {"agree": 3, "disagree": 0}}, "all methods": {"on_each_member's_sign": {"agree": 0, "disagree": 3}, "on_each_pair's_order": {"agree": 2, "disagree": 0, "too_close_to_tell": 1}}, "HSE06-D3(BJ) against r²SCAN+rVV10": {"on_each_member's_sign": {"agree": 3, "disagree": 0}, "on_each_pair's_order": {"agree": 3, "disagree": 0}, "mean_difference": -0.133, "mean_absolute_difference_as_percent_of_the_mean_size": 21.3, "mean_absolute_difference_in_changes_between_members_as_percent_of_their_mean_size": 8.6}, "rev-vdW-DF2 against r²SCAN+rVV10": {"on_each_member's_sign": {"agree": 3, "disagree": 0}, "on_each_pair's_order": {"agree": 3, "disagree": 0}, "mean_difference": 0.343, "mean_absolute_difference_as_percent_of_the_mean_size": 54.8, "mean_absolute_difference_in_changes_between_members_as_percent_of_their_mean_size": 22.9}, "ωB97M-V against r²SCAN+rVV10": {"on_each_member's_sign": {"agree": 3, "disagree": 0}, "on_each_pair's_order": {"agree": 3, "disagree": 0}, "mean_difference": 0.0267, "mean_absolute_difference_as_percent_of_the_mean_size": 4.3, "mean_absolute_difference_in_changes_between_members_as_percent_of_their_mean_size": 5.7}, "RPBE against r²SCAN+rVV10": {"on_each_member's_sign": {"agree": 0, "disagree": 3}, "on_each_pair's_order": {"agree": 2, "disagree": 0, "too_close_to_tell": 1}, "mean_difference": 1.26, "mean_absolute_difference_as_percent_of_the_mean_size": 201.6, "mean_absolute_difference_in_changes_between_members_as_percent_of_their_mean_size": 65.7}}}, {"quantity": "the adsorption energy, in eV", "methods_and_checks": ["Plane-wave PAW DFT on slabs in the DFT code, with no zero-point terms. A learned potential proposed the structures, r²SCAN+rVV10 converged them, and any other method is a single point on those. This sort of step missed our check against measurements. Against 3 measured activation energies of hydrides' and HCl's sticking on Si(001) and Ge(001), with zero-point terms added and the lowest of our mechanisms for each, r²SCAN+rVV10 was off by 0.33 eV on average (98% of their mean size), and too low in each. On the same structures the error was 0.26 eV (77%) in HSE06-D3(BJ), 0.21 eV (62%) in rev-vdW-DF2, 0.19 eV (57%) in RPBE. An apparent activation energy of sticking is only a rough measure of the saddle's energy from the gas. RPBE has no dispersion term, so can put a state that dispersion binds, as it does a large adsorbed molecule, far too high. The methods' agreement is therefore also counted without it."], "members": [{"member": "AlSb, at two bonded surface atoms (bare Al and bare Sb)", "r²SCAN+rVV10": -1.31, "HSE06-D3(BJ)": -1.47, "rev-vdW-DF2": -0.98, "RPBE": 0.07, "ωB97M-V": -1.29}, {"member": "GaAs, at two bonded surface atoms (bare Ga and bare As)", "r²SCAN+rVV10": -1.0, "HSE06-D3(BJ)": -1.14, "rev-vdW-DF2": -0.71, "RPBE": 0.34, "ωB97M-V": -0.98}, {"member": "GaSb, at two bonded surface atoms (bare Ga and bare Sb)", "r²SCAN+rVV10": -0.88, "HSE06-D3(BJ)": -1.03, "rev-vdW-DF2": -0.64, "RPBE": 0.32, "ωB97M-V": -0.88}, {"member": "InAs, at two bonded surface atoms (bare In and bare As)", "r²SCAN+rVV10": -1.01, "HSE06-D3(BJ)": -1.13, "rev-vdW-DF2": -0.68, "RPBE": 0.42, "ωB97M-V": -1.02}, {"member": "InSb, at two bonded surface atoms (bare In and bare Sb)", "r²SCAN+rVV10": -0.92, "HSE06-D3(BJ)": -1.08, "rev-vdW-DF2": -0.68, "RPBE": 0.32, "ωB97M-V": -0.99}], "agreement": {"margin": 0.03, "all methods but RPBE": {"on_each_member's_sign": {"agree": 5, "disagree": 0}, "on_each_pair's_order": {"agree": 7, "disagree": 0, "too_close_to_tell": 3}}, "all methods": {"on_each_member's_sign": {"agree": 0, "disagree": 5}, "on_each_pair's_order": {"agree": 4, "disagree": 3, "too_close_to_tell": 3}}, "HSE06-D3(BJ) against r²SCAN+rVV10": {"on_each_member's_sign": {"agree": 5, "disagree": 0}, "on_each_pair's_order": {"agree": 9, "disagree": 0, "too_close_to_tell": 1}, "mean_difference": -0.146, "mean_absolute_difference_as_percent_of_the_mean_size": 14.3, "mean_absolute_difference_in_changes_between_members_as_percent_of_their_mean_size": 10.5}, "rev-vdW-DF2 against r²SCAN+rVV10": {"on_each_member's_sign": {"agree": 5, "disagree": 0}, "on_each_pair's_order": {"agree": 7, "disagree": 0, "too_close_to_tell": 3}, "mean_difference": 0.286, "mean_absolute_difference_as_percent_of_the_mean_size": 27.9, "mean_absolute_difference_in_changes_between_members_as_percent_of_their_mean_size": 28.4}, "ωB97M-V against r²SCAN+rVV10": {"on_each_member's_sign": {"agree": 5, "disagree": 0}, "on_each_pair's_order": {"agree": 7, "disagree": 0, "too_close_to_tell": 3}, "mean_difference": -0.008, "mean_absolute_difference_as_percent_of_the_mean_size": 2.3, "mean_absolute_difference_in_changes_between_members_as_percent_of_their_mean_size": 22.1}, "RPBE against r²SCAN+rVV10": {"on_each_member's_sign": {"agree": 0, "disagree": 5}, "on_each_pair's_order": {"agree": 4, "disagree": 2, "too_close_to_tell": 4}, "mean_difference": 1.32, "mean_absolute_difference_as_percent_of_the_mean_size": 128.7, "mean_absolute_difference_in_changes_between_members_as_percent_of_their_mean_size": 63.2}}}, {"quantity": "the reaction energy, in eV", "methods_and_checks": ["Plane-wave PAW DFT on slabs in the DFT code, with no zero-point terms. A learned potential proposed the structures, r²SCAN+rVV10 converged them, and any other method is a single point on those. This sort of step missed our check against measurements. Against 3 measured activation energies of hydrides' and HCl's sticking on Si(001) and Ge(001), with zero-point terms added and the lowest of our mechanisms for each, r²SCAN+rVV10 was off by 0.33 eV on average (98% of their mean size), and too low in each. On the same structures the error was 0.26 eV (77%) in HSE06-D3(BJ), 0.21 eV (62%) in rev-vdW-DF2, 0.19 eV (57%) in RPBE. An apparent activation energy of sticking is only a rough measure of the saddle's energy from the gas. RPBE has no dispersion term, so can put a state that dispersion binds, as it does a large adsorbed molecule, far too high. The methods' agreement is therefore also counted without it."], "members": [{"member": "AlSb, at two bonded surface atoms (bare Al and bare Sb)", "r²SCAN+rVV10": -1.68, "HSE06-D3(BJ)": -1.95, "rev-vdW-DF2": -1.47, "RPBE": -0.62, "ωB97M-V": -1.82}, {"member": "GaAs, at two bonded surface atoms (bare Ga and bare As)", "r²SCAN+rVV10": -1.58, "HSE06-D3(BJ)": -1.81, "rev-vdW-DF2": -1.29, "RPBE": -0.34, "ωB97M-V": -1.63}, {"member": "GaSb, at two bonded surface atoms (bare Ga and bare Sb)", "r²SCAN+rVV10": -1.43, "HSE06-D3(BJ)": -1.69, "rev-vdW-DF2": -1.17, "RPBE": -0.31, "ωB97M-V": -1.53}, {"member": "InAs, at two bonded surface atoms (bare In and bare As)", "r²SCAN+rVV10": -1.33, "HSE06-D3(BJ)": -1.53, "rev-vdW-DF2": -1.04, "RPBE": -0.13, "ωB97M-V": -1.4}, {"member": "InSb, at two bonded surface atoms (bare In and bare Sb)", "r²SCAN+rVV10": -1.1, "HSE06-D3(BJ)": -1.33, "rev-vdW-DF2": -0.86, "RPBE": -0.07, "ωB97M-V": -1.21}], "agreement": {"margin": 0.03, "all methods but RPBE": {"on_each_member's_sign": {"agree": 5, "disagree": 0}, "on_each_pair's_order": {"agree": 10, "disagree": 0}}, "all methods": {"on_each_member's_sign": {"agree": 5, "disagree": 0}, "on_each_pair's_order": {"agree": 9, "disagree": 0, "too_close_to_tell": 1}}, "HSE06-D3(BJ) against r²SCAN+rVV10": {"on_each_member's_sign": {"agree": 5, "disagree": 0}, "on_each_pair's_order": {"agree": 10, "disagree": 0}, "mean_difference": -0.238, "mean_absolute_difference_as_percent_of_the_mean_size": 16.7, "mean_absolute_difference_in_changes_between_members_as_percent_of_their_mean_size": 12.1}, "rev-vdW-DF2 against r²SCAN+rVV10": {"on_each_member's_sign": {"agree": 5, "disagree": 0}, "on_each_pair's_order": {"agree": 10, "disagree": 0}, "mean_difference": 0.258, "mean_absolute_difference_as_percent_of_the_mean_size": 18.1, "mean_absolute_difference_in_changes_between_members_as_percent_of_their_mean_size": 14.9}, "ωB97M-V against r²SCAN+rVV10": {"on_each_member's_sign": {"agree": 5, "disagree": 0}, "on_each_pair's_order": {"agree": 10, "disagree": 0}, "mean_difference": -0.094, "mean_absolute_difference_as_percent_of_the_mean_size": 6.6, "mean_absolute_difference_in_changes_between_members_as_percent_of_their_mean_size": 15.6}, "RPBE against r²SCAN+rVV10": {"on_each_member's_sign": {"agree": 5, "disagree": 0}, "on_each_pair's_order": {"agree": 9, "disagree": 0, "too_close_to_tell": 1}, "mean_difference": 1.13, "mean_absolute_difference_as_percent_of_the_mean_size": 79.4, "mean_absolute_difference_in_changes_between_members_as_percent_of_their_mean_size": 39.7}}}]}